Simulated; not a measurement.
{"series": "Kinks in the A step (close-packed, with a square microfacet) on Pt(111)", "what_changes": "the kinks' spacing", "about": "These values are gathered from the members' own records, and the series may have further members that aren't given here. A pair of members is compared in the methods that have both. The methods disagree on it if two put it in opposite orders, each by more than any stated margin, and it's otherwise too close to tell if one is within that margin. Signs are counted likewise. A percentage is null where the mean size is within the margin. Agreement between methods doesn't show that they're right.", "quantities": [{"quantity": "the kink's energy, in meV", "methods_and_checks": ["Single points in VASP on PBEsol's structures, each stretched to the method's own bulk lattice, at 0 K and with no reconstruction. The slabs are about 18 Å thick, with 0.3 eV of smearing. The method missed our check against ten measured kink energies: r²SCAN+rVV10 was within about 35% on Cu, Ag and Ni, up to 53% high on Pt, and far off on Pb. It was far off on TiN too, in a comparison that isn't like for like."], "members": [{"member": "6.9 Å", "r²SCAN+rVV10": 193.0, "PBEsol": 208.0, "RPBE": 153.0, "LDA": 221.0}, {"member": "9.7 Å", "r²SCAN+rVV10": 171.0, "PBEsol": 186.0, "RPBE": 132.0, "LDA": 198.0}, {"member": "12.5 Å", "note": "In r²SCAN+rVV10, spin lowers the thinner kinked slab by 9 meV for each kink, so that method's values, which are without spin, aren't of its lowest state. The other methods weren't tried with spin.", "r²SCAN+rVV10": 176.0, "PBEsol": 187.0, "RPBE": 132.0, "LDA": 199.0}], "agreement": {"margin": 15.0, "all methods": {"on_each_member's_sign": {"agree": 3, "disagree": 0}, "on_each_pair's_order": {"agree": 2, "disagree": 0, "too_close_to_tell": 1}}, "PBEsol against r²SCAN+rVV10": {"on_each_member's_sign": {"agree": 3, "disagree": 0}, "on_each_pair's_order": {"agree": 2, "disagree": 0, "too_close_to_tell": 1}, "mean_difference": 13.7, "mean_absolute_difference_as_percent_of_the_mean_size": 7.6, "mean_absolute_difference_in_changes_between_members_as_percent_of_their_mean_size": null}, "RPBE against r²SCAN+rVV10": {"on_each_member's_sign": {"agree": 3, "disagree": 0}, "on_each_pair's_order": {"agree": 2, "disagree": 0, "too_close_to_tell": 1}, "mean_difference": -41.0, "mean_absolute_difference_as_percent_of_the_mean_size": 22.8, "mean_absolute_difference_in_changes_between_members_as_percent_of_their_mean_size": null}, "LDA against r²SCAN+rVV10": {"on_each_member's_sign": {"agree": 3, "disagree": 0}, "on_each_pair's_order": {"agree": 2, "disagree": 0, "too_close_to_tell": 1}, "mean_difference": 26.0, "mean_absolute_difference_as_percent_of_the_mean_size": 14.4, "mean_absolute_difference_in_changes_between_members_as_percent_of_their_mean_size": null}}}]}